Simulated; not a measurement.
{"formula": "ErBi2O4Cl", "space_group": "P4/mmm", "property": "band gap", "method": {"name": "HSE06, without phonons or spin–orbit coupling, but for the values that name the coupling", "program": "our DFT code", "known_error": "In our tests on 56 compounds of Tl, Pb or Bi, HSE06 without spin–orbit coupling missed the measured gap by 0.5 eV on average, and was usually too wide."}, "notes": ["Real 4f levels can lie within the gap, and absorb light below it.", "In our tests on 16 gaps under 4 eV, HSE06 with the coupling was 0.2 eV narrower than measured on average, and it can be 1 eV narrower in an ionic crystal.", "The remaining notes are on the crystal's structure and ground state.", "Er is calculated as trivalent, with its 4f electrons held in the core, so their moment and levels are left out. Its PAW file is pslibrary's, regenerated with an added f projector that was set by agreement with VASP.", "The ground state's values with spin–orbit coupling are our DFT code's without it, plus the changes that VASP finds in r²SCAN, since our DFT code can't add it with our PAW files that hold 4f electrons in the core."], "caution": "The crystal's structure or ground state is in some doubt; see the notes after the results.", "values": {"band_gap_eV": 2.45, "gap_type": "indirect", "valence_top_at": "R", "conduction_bottom_at": "Γ", "least_direct_gap_eV": 2.79, "least_direct_gap_at": "Γ", "band_gap_with_spin_orbit_eV": 2.29, "least_direct_gap_with_spin_orbit_eV": 2.64}, "structure": {"cell": {"a": 3.84, "c": 8.956}, "sites": [["Er", "1a", 0, 0, 0], ["Bi", "2h", 0.5, 0.5, 0.2761], ["O", "4i", 0, 0.5, 0.1513], ["Cl", "1b", 0, 0, 0.5]], "relaxed_in": "r²SCAN", "starting_structure": "a measured one from the Crystallography Open Database"}, "ground_state": {"method": "r²SCAN", "program": "our DFT code", "energy_above_hull_meV_per_atom": 0, "band_gap_eV": 1.92, "band_gap_with_spin_orbit_eV": 1.76, "magnetic_order_without_4f_moments": "none"}, "notes_on_the_results": {"notes": ["The gap with spin–orbit coupling is HSE06's, less the 0.16 eV that the coupling takes from the gap in VASP's r²SCAN on this structure. That is only an estimate, and may be too wide, since VASP's band edges weren't searched for. The least direct gap with it is estimated in the same way. The coupling can't be added in our DFT code, since our PAW files with 4f electrons in the core are only scalar-relativistic.", "The remaining notes are on the crystal's structure and ground state.", "The ground state's band edges weren't searched for again with spin–orbit coupling, so its gap with that may be too wide."]}, "run_times": {"this_property": ["Our DFT code, HSE06 single point with band energies (8 atoms, 72 k-points, bands at 3 k-points): 34 s on 16 vCPUs (AMD EPYC)."]}}